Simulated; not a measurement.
{"formula": "Ce4C2I2Br3", "space_group": "C2/m", "property": "relaxed structure and formation energy", "method": {"name": "r²SCAN+rVV10", "program": "dft", "known_error": "On compounds with a large volume per atom in our tests, it missed measured formation enthalpies by 0.06 eV per atom and volumes by 1.7% on average. Its competing phases and elements may have used any of our builds. Put on one zero, their energies agreed within 0.13 meV per atom in nine of ten, but about one magnetic run in fifty ended in another state."}, "notes": ["A learned potential took the relaxation's first steps, and DFT finished it. No distortion of lower symmetry was looked for, except any that an order of spins or orbitals brings, so the crystal may be unstable against one.", "The states at the Fermi level are averaged over about 0.1 eV.", "A label such as Ce1 counts that element's sites, in the structure's order.", "Our list of phases has no other structure of this formula, so none was compared.", "r²SCAN leaves the 4f electron of trivalent Ce at the Fermi level, which can make an insulator a metal. A partly filled 4f shell has several states in r²SCAN, and a calculation can end in one that is up to 0.1 eV per atom above the lowest.", "Without a U, r²SCAN+rVV10 can turn an insulating oxide or halide with moments into a metal.", "r²SCAN+rVV10 can give a metal moments that are too large, or that the real one lacks, and can choose the wrong order.", "The moment on Ce is the spin alone, without the orbital moment, which opposes the spin and is usually larger."], "caution": "Some of these results are doubtful; see the notes after them.", "structure": {"cell": {"a": 19.837, "b": 3.953, "c": 8.404, "beta": 104.5}, "sites": [["Ce", "4i", 0.1554, 0, 0.5987], ["Ce", "4i", 0.5015, 0, 0.7017], ["C", "4i", 0.0366, 0, 0.5219], ["I", "4i", 0.3335, 0, 0.6958], ["Br", "2a", 0, 0, 0], ["Br", "4i", 0.3412, 0, 0.1356]], "relaxed_in": "r²SCAN+rVV10", "before_relaxation": {"source": "a calculated one, made by putting other elements into a structure from the Materials Project or the Crystallography Open Database and relaxing it with the learned potential PET-OMat", "space_group": "C2/m", "cell": {"a": 19.959, "b": 3.991, "c": 8.508, "beta": 101.5}, "sites": [["Ce", "4i", 0.1528, 0, 0.5841], ["Ce", "4i", 0.4987, 0, 0.694], ["C", "4i", 0.0358, 0, 0.5187], ["I", "4i", 0.3308, 0, 0.7022], ["Br", "2a", 0, 0, 0], ["Br", "4i", 0.3489, 0, 0.1574]]}}, "values": {"formation_energy_eV_per_atom": -1.474, "energy_above_hull_meV_per_atom": 5, "cohesive_energy_eV_per_atom": 5.12, "band_gap_eV": 0.0, "states_at_fermi_level_per_eV_per_atom": 0.16, "unenhanced_sommerfeld_coefficient_mJ_per_K2_per_mol_of_atoms": 0.37, "density_g_per_cm3": 5.61, "volume_Å3_per_atom": 29.0, "magnetic_order": "ferrimagnetic", "kind_of_order_is_decided_in_this_method": false, "net_moment_μB_per_formula_unit": 0.21, "formation_energy_with_spin_orbit_eV_per_atom": -1.465, "band_gap_with_spin_orbit_eV": 0.0, "states_at_fermi_level_with_spin_orbit_per_eV_per_atom": 0.16, "dimensions_of_bonding": 3, "is_polar": false, "nearest_neighbours_Å": {"C–C": 1.41, "Ce–C": 2.28, "Ce–Br": 2.97, "Ce–I": 3.22}, "neighbours": {"Ce1": "1 C at 2.28 Å, 2 Br at 2.97 Å, 3 I (2 at 3.22 and 1 at 3.42 Å) and 6 Ce (2 at 3.91, 2 at 3.95 and 2 at 4.00 Å) [CeCBr₂I₃ octahedron, uneven bonds, angles 76 to 100°]", "Ce2": "4 C (2 at 2.68 and 2 at 2.70 Å), 3 Br (1 at 3.08 and 2 at 3.20 Å), 1 I at 3.32 Å and 1 Ce at 3.38 Å", "C": "1 C at 1.41 Å and 5 Ce (1 at 2.28, 2 at 2.68 and 2 at 2.70 Å)", "I": "4 Ce (2 at 3.22, 1 at 3.32 and 1 at 3.42 Å)", "Br1": "4 Ce at 3.20 Å", "Br2": "3 Ce (2 at 2.97 and 1 at 3.08 Å)"}, "lowest_mixture_of_other_formulas": [{"formula": "Ce4C2Br5", "space_group": "Immm", "share_of_atoms": 0.59, "formation_energy_eV_per_atom": -1.605, "structure_is_from": "the Materials Project"}, {"formula": "Ce7C3I10", "space_group": "P-1", "share_of_atoms": 0.28, "formation_energy_eV_per_atom": -1.363, "structure_is_from": "the Materials Project"}, {"formula": "Ce3C2I3", "space_group": "C222_1", "share_of_atoms": 0.112, "formation_energy_eV_per_atom": -1.17, "structure_is_by_analogy": true}, {"formula": "Ce2CBr", "space_group": "P6_3/mmc", "share_of_atoms": 0.019, "formation_energy_eV_per_atom": -1.064, "structure_is_by_analogy": true}], "energy_above_that_mixture_meV_per_atom": 5}, "notes_on_the_results": {"notes": ["The values with spin–orbit coupling rest on a further run, with no atom moved and the spins started along c. All the others leave it out. The coupling's change in the states at the Fermi level is only rough, above all near a band's edge, since its tetrahedra aren't corrected for the bands' curvature.", "The hull is built from a list of measured and predicted phases of these elements, in the same method. Most of those were relaxed by a learned potential and then loosely by DFT, which in a few left the potential's cell as it was. Where a further search of such a phase's structure and magnetic order ended lower and lowers the hull, that result counts.", "Through its 1 C, 3 I and 2 Br, Ce1 shares edges with 8 Ce, and a corner with 1 Ce (Ce–I–Ce 167°). Through its 4 C, 1 I and 3 Br, Ce2 shares faces with 3 Ce, edges with 7 Ce, and corners with 3 Ce.", "The formation energy is relative to fcc Ce, graphite, solid I₂ and solid Br₂.", "The magnetic order is undecided, since the lowest states are too close to rank with confidence.", "Its electrons could fill whole bands, but these overlap the next by at least 0.75 eV."]}, "run_times": {"relaxation_and_ground_state": ["The learned potential PET-MAD, first guess at the structure, which DFT may not use (11 atoms): 14 s on 4 vCPUs (Intel Xeon).", "r²SCAN+rVV10 single point (11 atoms, 36 k-points, spin-polarised): 5.0 min on 4 vCPUs (Intel Xeon).", "r²SCAN+rVV10 single point, 23 runs (spin-polarised): from 52 s (22 atoms, 54 k-points, light settings) to 7.8 min (11 atoms, 480 k-points) on 16 vCPUs, summing to 69 min.", "r²SCAN+rVV10 relaxation, 3 runs (spin-polarised): from 4.7 min (11 atoms, 144 k-points, 9 steps) to 8.4 min (22 atoms, 80 k-points, 5 steps) on 16 vCPUs, summing to 18 min.", "r²SCAN+rVV10 single point (11 atoms, 96 k-points, light settings): 24 s on 4 vCPUs (Intel Xeon).", "r²SCAN+rVV10 single point, 17 runs (spin-polarised): from 29 s (22 atoms, 48 k-points, light settings) to 13 min (22 atoms, 240 k-points) on 16 vCPUs, summing to 43 min.", "r²SCAN+rVV10 relaxation, 4 runs (22 atoms, 72 k-points, spin-polarised): from 2.4 min to 11 min (both of those: 4 steps) on 16 vCPUs, summing to 23 min.", "r²SCAN+rVV10 single point with band energies (11 atoms, 330 k-points, bands at 340 k-points, spin-polarised): 2.6 min on 16 vCPUs (Intel Xeon).", "r²SCAN+rVV10 single point with density of states (11 atoms, 72 k-points, 576-point k-mesh for the density of states, spin-polarised): 25 s on 16 vCPUs (AMD EPYC).", "r²SCAN+rVV10+SOC single point with density of states (11 atoms, 72 k-points, 576-point k-mesh for the density of states): 98 s on 16 vCPUs (AMD EPYC).", "Together these used 42 vCPU-hours."]}}